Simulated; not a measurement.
{"formula": "NbFeSb", "space_group": "F-43m", "property": "point defect", "of": {"defect": "Sn on Sb's site"}, "method": {"name": "r²SCAN supercell at one k-point, searched from several starting structures in PBEsol, corrected for its size, and set against HSE06's band edges", "program": "VASP 6.6.1, with our DFT code for the band edges and the permittivity, and pydefect 0.10.1 for the correction", "known_error": "Twenty-four acceptors' levels were 0.26 eV from measured ones on average, and mostly too deep; formation energies were 0.5 eV off for Schottky and Frenkel pairs, nearly all in halides, and a like calculation of neutral oxygen vacancies was 0.8 eV off."}, "notes": ["Charges from +1 to −1 were calculated, in a supercell of 48 atoms whose images lie 10.3 Å apart. There, at one mean-value k-point, away from Γ, VASP relaxed nine defect structures with PBEsol, and then, with r²SCAN, the best at each charge that the defect held. A relaxation stops, often at its first step in the second functional, once it is predicted to gain under 4 meV more in the first or 8 meV in the second, and that gain is counted. One that runs out of steps may have up to 50 meV left. The size correction (after Kumagai and Oba) uses a static permittivity of 41.", "This method can miss carriers that trap themselves on low-spin Co in its oxides, so it may miss one on Fe here, and a shallow level may in truth be deep.", "Only the nearest neighbours are listed, so longer bonds may be left out. HSE06 may make the gap of a non-magnetic compound of Fe far too wide, as it does pyrite's by over 1 eV, so levels may lie nearer one edge or both than is given. The edges' error also passes into the formation energies of charged states, and of those with a shallow or localised carrier."], "caution": "The crystal's structure or ground state is in some doubt; see the notes after the results.", "values": {"host_band_gap_eV": 1.26, "stable_charges": [0, -1], "transition_levels": [{"charges": "0/-1", "above_valence_band_eV": 0.01, "below_conduction_band_eV": 1.25, "kind": "shallow acceptor"}], "formation_energy_with_fermi_level_at_valence_band_top_eV": {"0": 0.94, "-1": 0.95}, "formation_energy_with_fermi_level_in_mid_gap_eV": 0.32, "growth_for_these_energies": {"favours_the_defect": "most", "chemical_potentials_from_elements_at_0_K_eV": {"Sn": 0.0, "Sb": -0.42}, "in_equilibrium_with": ["elemental Fe", "elemental Sn", "solid Nb₃Sb from the Materials Project"]}}, "structure": {"cell": {"a": 5.925}, "sites": [["Nb", "4a", 0, 0, 0], ["Fe", "4c", 0.25, 0.25, 0.25], ["Sb", "4b", 0.5, 0.5, 0.5]], "relaxed_in": "r²SCAN", "starting_structure": "a calculated one from the Materials Project"}, "ground_state": {"method": "r²SCAN", "program": "our DFT code", "energy_above_hull_meV_per_atom": 0, "magnetic_order": "none"}, "notes_on_the_results": {"notes": ["Aligned by the mean electrostatic potential, HSE06's valence-band top lies 0.39 eV below r²SCAN's, and its conduction-band bottom 0.14 eV above r²SCAN's, whose gap is 0.73 eV with the supercell's settings. These values leave out spin–orbit coupling, which hardly changes the ground state's gap. Unless it is said below, a deep level stays put while those edges move, so its depth changes by that edge's shift.", "The level (0/−1) is shallow: no deeper state of its hole was found by a search that began in PBEsol, and a hydrogen-like model with a calculated band mass of 1.1 free-electron masses binds it by under 0.01 eV.", "At a charge of −1, it has 4 Fe at 2.60 Å and 6 Nb at 2.95 Å, where Sb had 4 Fe at 2.57 Å and 6 Nb at 2.96 Å.", "With the Fermi level less than 0.31 eV below the conduction-band bottom its energy is below zero, so it would form until it had pushed the Fermi level back.", "The remaining notes are on the crystal's structure and ground state.", "Without spin–orbit coupling, a narrow gap in r²SCAN of a compound of Sb, Te, Hg or Tl can be too wide as well as too narrow."]}, "run_times": {"this_property": ["Our DFT code, r²SCAN single point (3 atoms, 6×6×6 k-mesh): 4 s on 4 vCPUs (AMD EPYC).", "Our DFT code, HSE06 single point with band energies (3 atoms, 7×7×7 k-mesh, bands at 4 k-points): 35 s on 16 vCPUs (AMD EPYC).", "Our DFT code, r²SCAN single point with band energies (3 atoms, 7×7×7 k-mesh, bands at 4 k-points): 4 s on 4 vCPUs (AMD EPYC).", "Our DFT code, r²SCAN DFPT Γ-point phonons, permittivity and Born charges with their ground state (3 atoms, 432 k-points, further k-points of its own for the field's response): 15 s on 4 vCPUs (AMD EPYC).", "pydefect, finite-size charge corrections, 7 runs: 2 s each on 4 vCPUs (AMD EPYC), summing to 14 s.", "Its runs, timed or not, include those on the perfect crystal, and any on an element, but not those behind its hull of competing phases."]}}